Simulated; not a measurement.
{"formula": "Ca2Pt2ZnSn3", "space_group": "Cm", "property": "electric field gradients and quadrupole couplings", "method": {"name": "r²SCAN", "program": "dft", "known_error": "These runs use's own PAW data, which differ from the ground state's."}, "notes": ["The gradients are for atoms at rest. Vzz is the tensor's principal value of largest size. A coupling is the size of eQVzz/h, for the isotope's tabulated quadrupole moment Q (Stone, IAEA, INDC(NDS)-0833, 2021). A site's number counts its element's sites in the structure's order.", "Spin–orbit coupling is left out, which can move the gradients at and beside Pt and Sn. In our tests it moved some heavy elements' by next to nothing, and Bi's in Bi₂Se₃ by over half."], "caution": "Some of these results are doubtful; see the notes after them.", "values": {"sites": {"Ca1": {"Vzz_1e21_V_per_m2": -2.99, "asymmetry": 0.79, "isotope": "43Ca", "quadrupole_coupling_size_MHz": 2.95, "highest_NQR_line_MHz": 0.59}, "Ca2": {"Vzz_1e21_V_per_m2": 2.66, "asymmetry": 0.75, "isotope": "43Ca", "quadrupole_coupling_size_MHz": 2.62, "highest_NQR_line_MHz": 0.529}, "Pt1": {"Vzz_1e21_V_per_m2": -7.73, "asymmetry": 0.54, "Vzz_axis": "along b"}, "Pt2": {"Vzz_1e21_V_per_m2": -6.42, "asymmetry": 0.86, "Vzz_axis": "along b"}, "Zn": {"Vzz_1e21_V_per_m2": 5.02, "asymmetry": 0.06, "isotope": "67Zn", "quadrupole_coupling_size_MHz": 14.8, "highest_NQR_line_MHz": 4.44}, "Sn1": {"Vzz_1e21_V_per_m2": 12.0, "asymmetry": 0.24}, "Sn2": {"Vzz_1e21_V_per_m2": -4.19, "asymmetry": 0.93}, "Sn3": {"Vzz_1e21_V_per_m2": 14.1, "asymmetry": 0.06}}}, "structure": {"cell": {"a": 10.742, "b": 4.397, "c": 7.369, "beta": 90.26}, "sites": [["Ca", "2a", 0, 0, 0], ["Ca", "2a", 0.1432, 0, 0.4733], ["Pt", "2a", 0.2771, 0, 0.9972], ["Pt", "2a", 0.8572, 0, 0.4946], ["Zn", "2a", 0.7217, 0, 0.1906], ["Sn", "2a", 0.429, 0, 0.6981], ["Sn", "2a", 0.4301, 0, 0.2898], ["Sn", "2a", 0.7071, 0, 0.7992]], "relaxed_in": "r²SCAN", "starting_structure": "a calculated one from the Open Quantum Materials Database"}, "ground_state": {"method": "r²SCAN", "program": "dft", "energy_above_hull_meV_per_atom": 12, "magnetic_order": "none"}, "notes_on_the_results": {"notes": ["By Löwdin's projections in the DFT code, Pt1's d orbitals hold 9.15 electrons, and dxy + dx²−y² − (dxz + dyz)/2 − dz² is −0.05, with z along the axis of Vzz; Pt2's d orbitals hold 9.10 electrons, and dxy + dx²−y² − (dxz + dyz)/2 − dz² is +0.02, with z along the axis of Vzz. These counts move charge from anions to cations, so they compare only between sites with like neighbours, and to about 0.03 electron. A positive imbalance makes Vzz more positive, but uneven p orbitals, which aren't counted, often outweigh it.", "The gradient at Pt1 and Pt2 is what is left of large parts that cancel.", "At Ca1, Ca2, Zn, Sn1, Sn2 and Sn3, a coarser mesh of k-points may change the gradient by up to a quarter, or by 0.04 × 10²¹ V/m² where it is small.", "We haven't compared a gradient at Pt1 and Pt2 with measurement, so the known error doesn't cover it.", "Where the asymmetry is near 1, Vzz's sign and axis say little."]}, "run_times": {"this_property": ["r²SCAN single point with electric field gradients (8 atoms, 2,240 k-points): 1.8 min on 16 vCPUs (Intel Xeon).", "r²SCAN single point with electric field gradients on a coarser k-mesh as a check (8 atoms, 1,080 k-points): 3.5 min on 4 vCPUs (Intel Xeon).", "r²SCAN single point (8 atoms, 540 k-points): 37 s on 16 vCPUs (AMD EPYC).", "Together these used 53 vCPU-minutes."]}}